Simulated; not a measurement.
{"series": "Ions by the loss of X from Al(NHMe2)X3, in the gas", "what_changes": "the ligand X", "about": "These values are gathered from the members' own records, and the series may have further members that aren't given here. A pair of members is compared in the methods that have both. The methods disagree on it if two put it in opposite orders, each by more than any stated margin, and it's otherwise too close to tell if one is within that margin. Signs are counted likewise. A percentage is null where the mean size is within the margin. Agreement between methods doesn't show that they're right.", "quantities": [{"quantity": "the threshold at 0 K of dissociative attachment, with the electron on what is lost, in eV"}, {"quantity": "the threshold at 0 K of dissociative ionisation, in eV", "methods_and_checks": ["A threshold is the least energy that an electron has to bring for the parts at rest, with no barrier or resonance calculated, and a negative one means that the step gives out energy. Single points in PySCF, in a triple-zeta basis with diffuse functions (quadruple zeta for CCSD(T)), on ωB97X-D3(BJ) structures, with a shared spin–orbit shift and, unless the value is vertical, zero-point energy. A member may never have been made. Each ion has the lowest form that any start reached. Other isomers weren't searched for, and may lie lower. The check that follows covers only the members that are marked as within it. On 16 measured thresholds of dissociative ionisation (of halomethanes, three hydrides and three carbonyls), ωB97M-V is off by a mean of 0.25 eV (2.1%), which passes the limit of 3% that was set beforehand, as do its trends."], "members": [{"member": "e⁻ + AlH3(NHMe2) → AlH2(NHMe2)⁺ + H + 2 e⁻ (X = H)", "ωB97M-V": 9.0, "PBE0-D3(BJ)": 8.93, "r²SCAN-D4": 9.03, "B2GP-PLYP-D3(BJ)": 8.9, "CCSD(T)": 9.05}, {"member": "e⁻ + AlMe3(NHMe2) → AlMe2(NHMe2)⁺ + CH3 + 2 e⁻ (X = Me)", "ωB97M-V": 8.37, "PBE0-D3(BJ)": 8.28, "r²SCAN-D4": 8.2, "B2GP-PLYP-D3(BJ)": 8.27, "CCSD(T)": 8.42}, {"member": "e⁻ + AlF3(NHMe2) → AlF2(NHMe2)⁺ + F + 2 e⁻ (X = F)", "ωB97M-V": 13.12, "PBE0-D3(BJ)": 12.99, "r²SCAN-D4": 13.16, "B2GP-PLYP-D3(BJ)": 13.11, "CCSD(T)": 13.22}, {"member": "e⁻ + AlCl3(NHMe2) → AlCl2(NHMe2)⁺ + Cl + 2 e⁻ (X = Cl)", "ωB97M-V": 11.24, "PBE0-D3(BJ)": 11.2, "r²SCAN-D4": 11.26, "B2GP-PLYP-D3(BJ)": 11.18, "CCSD(T)": 11.25}, {"member": "e⁻ + AlBr3(NHMe2) → AlBr2(NHMe2)⁺ + Br + 2 e⁻ (X = Br)", "ωB97M-V": 10.36, "PBE0-D3(BJ)": 10.41, "r²SCAN-D4": 10.45, "B2GP-PLYP-D3(BJ)": 10.37, "CCSD(T)": 10.42}], "agreement": {"margin": 0.05, "all methods": {"on_each_member's_sign": {"agree": 5, "disagree": 0}, "on_each_pair's_order": {"agree": 10, "disagree": 0}}, "PBE0-D3(BJ) against ωB97M-V": {"on_each_member's_sign": {"agree": 5, "disagree": 0}, "on_each_pair's_order": {"agree": 10, "disagree": 0}, "mean_difference": -0.056, "mean_absolute_difference_as_percent_of_the_mean_size": 0.7, "mean_absolute_difference_in_changes_between_members_as_percent_of_their_mean_size": 3.5}, "r²SCAN-D4 against ωB97M-V": {"on_each_member's_sign": {"agree": 5, "disagree": 0}, "on_each_pair's_order": {"agree": 10, "disagree": 0}, "mean_difference": 0.002, "mean_absolute_difference_as_percent_of_the_mean_size": 0.7, "mean_absolute_difference_in_changes_between_members_as_percent_of_their_mean_size": 4.6}, "B2GP-PLYP-D3(BJ) against ωB97M-V": {"on_each_member's_sign": {"agree": 5, "disagree": 0}, "on_each_pair's_order": {"agree": 10, "disagree": 0}, "mean_difference": -0.052, "mean_absolute_difference_as_percent_of_the_mean_size": 0.5, "mean_absolute_difference_in_changes_between_members_as_percent_of_their_mean_size": 2.6}, "CCSD(T) against ωB97M-V": {"on_each_member's_sign": {"agree": 5, "disagree": 0}, "on_each_pair's_order": {"agree": 10, "disagree": 0}, "mean_difference": 0.054, "mean_absolute_difference_as_percent_of_the_mean_size": 0.5, "mean_absolute_difference_in_changes_between_members_as_percent_of_their_mean_size": 1.6}}}, {"quantity": "the threshold at 0 K of dissociative attachment, with the electron on what remains, in eV"}]}